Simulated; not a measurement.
{"series": "Crystals in Pnma with 4 Pt, 4 Sc and 4 X in the primitive cell: Hall coefficients", "what_changes": "the element X, and at times its site or the structure's type", "about": "These values are gathered from the members' own records, and the series may have further members that aren't given here. A pair of members is compared in the methods that have both. The methods disagree on it if two put it in opposite orders, each by more than any stated margin, and it's otherwise too close to tell if one is within that margin. Signs are counted likewise. A percentage is null where the mean size is within the margin. Agreement between methods doesn't show that they're right.", "quantities": [{"quantity": "the mean weak-field Hall coefficient at 295 K, for equal mean free paths, in 1e-10 m³/C", "methods_and_checks": ["Plane-wave PAW DFT, on perfect crystals at zero pressure, some of which may really be disordered, or stable only at another pressure or temperature. The main method is r²SCAN. Every method takes the main one's 0 K lattice. The transport is semiclassical, and the scattering isn't calculated: all states are assumed to have equal paths. The mean is a third of the Hall tensor's trace, and is negative for electrons. Our Hall coefficients missed their lab check, which was fixed beforehand for equal paths. In 15 nonmagnetic compounds at room temperature, two of them silicides and none an aluminide, the main method's differed from the measured ones by a median 59%, with one sign wrong, and 5 of 14 elements' signs were wrong too. For equal times the compounds' differed by 57%, with no sign wrong. With the phonons' own scattering they differed by 39%, with no sign wrong, in the 14 that gave a value. Most of the measurements are of films or were read off figures, and three doubtful ones were left out. Other studies of three of our worst misses, which we looked for only afterwards, differ from those used by up to tenfold and lie nearer to ours, so these figures may overstate our errors up to twofold."], "members": [{"member": "ScPtSi (Pnma)", "note": "In HSE06 the program warned of a possible lower state, with a gap or unpaired spins, though true metals can get that warning too. None was searched for. In r²SCAN its ρλ differs 3.1-fold between directions, so a polycrystal's Hall coefficient can lie far from this mean.", "r²SCAN": 3.05, "PBEsol": 2.69, "LAK": 3.15, "HSE06": 3.52, "r²SCAN with spin–orbit coupling": 3.52}, {"member": "ScPtP (Pnma)", "note": "In r²SCAN, LAK, HSE06 and r²SCAN with spin–orbit coupling its Fermi surface is small, so a slight shift of its bands or slight doping could change these values greatly. In r²SCAN its bands' parts of the mean Hall coefficient for equal paths nearly cancel, so unequal scattering could change even its sign.", "r²SCAN": 16.7, "PBEsol": 31.4, "LAK": 19.3, "HSE06": -0.953, "r²SCAN with spin–orbit coupling": 23.9}, {"member": "ScPtGa (Pnma)", "note": "In HSE06 the program warned of a possible lower state, with a gap or unpaired spins, though true metals can get that warning too. None was searched for. For a field along at least one axis, the Hall coefficient's sign depends on the scattering. In r²SCAN its bands' parts of the mean Hall coefficient for equal paths nearly cancel, so unequal scattering could change even its sign. In r²SCAN its ρλ differs 2.4-fold between directions, so a polycrystal's Hall coefficient can lie far from this mean.", "r²SCAN": 0.78, "PBEsol": 0.765, "LAK": 0.807, "HSE06": 0.969, "r²SCAN with spin–orbit coupling": 0.847}, {"member": "ScPtGe (Pnma)", "note": "In HSE06 the program warned of a possible lower state, with a gap or unpaired spins, though true metals can get that warning too. None was searched for. In r²SCAN its ρλ differs 2.5-fold between directions, so a polycrystal's Hall coefficient can lie far from this mean.", "r²SCAN": 2.47, "PBEsol": 2.29, "LAK": 2.57, "HSE06": 2.68, "r²SCAN with spin–orbit coupling": 2.53}], "agreement": {"margin": 0.05, "all methods": {"on_each_member's_sign": {"agree": 3, "disagree": 1}, "on_each_pair's_order": {"agree": 3, "disagree": 3}}, "PBEsol against r²SCAN": {"on_each_member's_sign": {"agree": 4, "disagree": 0}, "on_each_pair's_order": {"agree": 6, "disagree": 0}, "mean_difference": 3.54, "mean_absolute_difference_as_percent_of_the_mean_size": 66.3, "mean_absolute_difference_in_changes_between_members_as_percent_of_their_mean_size": 93.8}, "LAK against r²SCAN": {"on_each_member's_sign": {"agree": 4, "disagree": 0}, "on_each_pair's_order": {"agree": 6, "disagree": 0}, "mean_difference": 0.707, "mean_absolute_difference_as_percent_of_the_mean_size": 12.3, "mean_absolute_difference_in_changes_between_members_as_percent_of_their_mean_size": 16.0}, "HSE06 against r²SCAN": {"on_each_member's_sign": {"agree": 3, "disagree": 1}, "on_each_pair's_order": {"agree": 3, "disagree": 3}, "mean_difference": -4.2, "mean_absolute_difference_as_percent_of_the_mean_size": 80.5, "mean_absolute_difference_in_changes_between_members_as_percent_of_their_mean_size": 112.5}, "r²SCAN with spin–orbit coupling against r²SCAN": {"on_each_member's_sign": {"agree": 4, "disagree": 0}, "on_each_pair's_order": {"agree": 6, "disagree": 0}, "mean_difference": 1.95, "mean_absolute_difference_as_percent_of_the_mean_size": 33.9, "mean_absolute_difference_in_changes_between_members_as_percent_of_their_mean_size": 45.1}}}, {"quantity": "the mean weak-field Hall coefficient at 295 K, for equal relaxation times, in 1e-10 m³/C", "methods_and_checks": ["Plane-wave PAW DFT, on perfect crystals at zero pressure, some of which may really be disordered, or stable only at another pressure or temperature. The main method is r²SCAN. Every method takes the main one's 0 K lattice. The transport is semiclassical, and the scattering isn't calculated: all states are assumed to have equal times. The mean is a third of the Hall tensor's trace, and is negative for electrons. Our Hall coefficients missed their lab check, which was fixed beforehand for equal paths. In 15 nonmagnetic compounds at room temperature, two of them silicides and none an aluminide, the main method's differed from the measured ones by a median 59%, with one sign wrong, and 5 of 14 elements' signs were wrong too. For equal times the compounds' differed by 57%, with no sign wrong. With the phonons' own scattering they differed by 39%, with no sign wrong, in the 14 that gave a value. Most of the measurements are of films or were read off figures, and three doubtful ones were left out. Other studies of three of our worst misses, which we looked for only afterwards, differ from those used by up to tenfold and lie nearer to ours, so these figures may overstate our errors up to twofold."], "members": [{"member": "ScPtSi (Pnma)", "note": "In HSE06 the program warned of a possible lower state, with a gap or unpaired spins, though true metals can get that warning too. None was searched for. In r²SCAN its ρλ differs 3.1-fold between directions, so a polycrystal's Hall coefficient can lie far from this mean.", "r²SCAN": 3.21, "PBEsol": 2.88, "LAK": 3.34, "HSE06": 3.57, "r²SCAN with spin–orbit coupling": 3.14}, {"member": "ScPtP (Pnma)", "note": "In r²SCAN, LAK, HSE06 and r²SCAN with spin–orbit coupling its Fermi surface is small, so a slight shift of its bands or slight doping could change these values greatly. In r²SCAN its bands' parts of the mean Hall coefficient for equal paths nearly cancel, so unequal scattering could change even its sign.", "r²SCAN": 0.808, "PBEsol": -2.52, "LAK": 10.2, "HSE06": -2.44, "r²SCAN with spin–orbit coupling": 15.3}, {"member": "ScPtGa (Pnma)", "note": "In HSE06 the program warned of a possible lower state, with a gap or unpaired spins, though true metals can get that warning too. None was searched for. For a field along at least one axis, the Hall coefficient's sign depends on the scattering. In r²SCAN its bands' parts of the mean Hall coefficient for equal paths nearly cancel, so unequal scattering could change even its sign. In r²SCAN its ρλ differs 2.4-fold between directions, so a polycrystal's Hall coefficient can lie far from this mean.", "r²SCAN": 2.8, "PBEsol": 2.56, "LAK": 2.98, "HSE06": 3.12, "r²SCAN with spin–orbit coupling": 3.23}, {"member": "ScPtGe (Pnma)", "note": "In HSE06 the program warned of a possible lower state, with a gap or unpaired spins, though true metals can get that warning too. None was searched for. In r²SCAN its ρλ differs 2.5-fold between directions, so a polycrystal's Hall coefficient can lie far from this mean.", "r²SCAN": 4.04, "PBEsol": 3.83, "LAK": 4.03, "HSE06": 3.93, "r²SCAN with spin–orbit coupling": 3.64}], "agreement": {"margin": 0.05, "all methods": {"on_each_member's_sign": {"agree": 3, "disagree": 1}, "on_each_pair's_order": {"agree": 2, "disagree": 4}}, "PBEsol against r²SCAN": {"on_each_member's_sign": {"agree": 3, "disagree": 1}, "on_each_pair's_order": {"agree": 6, "disagree": 0}, "mean_difference": -1.03, "mean_absolute_difference_as_percent_of_the_mean_size": 37.8, "mean_absolute_difference_in_changes_between_members_as_percent_of_their_mean_size": 93.4}, "LAK against r²SCAN": {"on_each_member's_sign": {"agree": 4, "disagree": 0}, "on_each_pair's_order": {"agree": 3, "disagree": 3}, "mean_difference": 2.42, "mean_absolute_difference_as_percent_of_the_mean_size": 89.4, "mean_absolute_difference_in_changes_between_members_as_percent_of_their_mean_size": 279.6}, "HSE06 against r²SCAN": {"on_each_member's_sign": {"agree": 3, "disagree": 1}, "on_each_pair's_order": {"agree": 6, "disagree": 0}, "mean_difference": -0.669, "mean_absolute_difference_as_percent_of_the_mean_size": 37.2, "mean_absolute_difference_in_changes_between_members_as_percent_of_their_mean_size": 111.4}, "r²SCAN with spin–orbit coupling against r²SCAN": {"on_each_member's_sign": {"agree": 4, "disagree": 0}, "on_each_pair's_order": {"agree": 2, "disagree": 4}, "mean_difference": 3.61, "mean_absolute_difference_as_percent_of_the_mean_size": 141.8, "mean_absolute_difference_in_changes_between_members_as_percent_of_their_mean_size": 447.0}}}, {"quantity": "the transverse magnetoresistance at 295 K, in 10 T and for a path of 10 nm, in %", "methods_and_checks": ["Plane-wave PAW DFT, on perfect crystals at zero pressure, some of which may really be disordered, or stable only at another pressure or temperature. The main method is r²SCAN. Every method takes the main one's 0 K lattice. The transport is semiclassical, and the scattering isn't calculated: all states are assumed to have equal paths. It's a mean over three axes at right angles, and has no lab check."], "members": [{"member": "ScPtSi (Pnma)", "note": "In HSE06 the program warned of a possible lower state, with a gap or unpaired spins, though true metals can get that warning too. None was searched for.", "r²SCAN": 1.8, "PBEsol": 2.1, "LAK": 1.7, "HSE06": 1.4, "r²SCAN with spin–orbit coupling": 2.6}, {"member": "ScPtP (Pnma)", "note": "In r²SCAN, LAK, HSE06 and r²SCAN with spin–orbit coupling its Fermi surface is small, so a slight shift of its bands or slight doping could change these values greatly.", "r²SCAN": 4.4, "PBEsol": 4.1, "LAK": 4.8, "HSE06": 4.4, "r²SCAN with spin–orbit coupling": 5.4}, {"member": "ScPtGa (Pnma)", "note": "In HSE06 the program warned of a possible lower state, with a gap or unpaired spins, though true metals can get that warning too. None was searched for.", "r²SCAN": 2.2, "PBEsol": 2.2, "LAK": 2.3, "HSE06": 2.4, "r²SCAN with spin–orbit coupling": 2.3}, {"member": "ScPtGe (Pnma)", "note": "In HSE06 the program warned of a possible lower state, with a gap or unpaired spins, though true metals can get that warning too. None was searched for.", "r²SCAN": 2.2, "PBEsol": 2.3, "LAK": 2.1, "HSE06": 2.0, "r²SCAN with spin–orbit coupling": 3.0}], "agreement": {"margin": 0.01, "all methods": {"on_each_member's_sign": {"agree": 4, "disagree": 0}, "on_each_pair's_order": {"agree": 4, "disagree": 2}}, "PBEsol against r²SCAN": {"on_each_member's_sign": {"agree": 4, "disagree": 0}, "on_each_pair's_order": {"agree": 5, "disagree": 0, "too_close_to_tell": 1}, "mean_difference": 0.025, "mean_absolute_difference_as_percent_of_the_mean_size": 6.6, "mean_absolute_difference_in_changes_between_members_as_percent_of_their_mean_size": 24.4}, "LAK against r²SCAN": {"on_each_member's_sign": {"agree": 4, "disagree": 0}, "on_each_pair's_order": {"agree": 5, "disagree": 0, "too_close_to_tell": 1}, "mean_difference": 0.075, "mean_absolute_difference_as_percent_of_the_mean_size": 6.6, "mean_absolute_difference_in_changes_between_members_as_percent_of_their_mean_size": 21.8}, "HSE06 against r²SCAN": {"on_each_member's_sign": {"agree": 4, "disagree": 0}, "on_each_pair's_order": {"agree": 5, "disagree": 0, "too_close_to_tell": 1}, "mean_difference": -0.1, "mean_absolute_difference_as_percent_of_the_mean_size": 7.5, "mean_absolute_difference_in_changes_between_members_as_percent_of_their_mean_size": 25.6}, "r²SCAN with spin–orbit coupling against r²SCAN": {"on_each_member's_sign": {"agree": 4, "disagree": 0}, "on_each_pair's_order": {"agree": 4, "disagree": 1, "too_close_to_tell": 1}, "mean_difference": 0.675, "mean_absolute_difference_as_percent_of_the_mean_size": 25.5, "mean_absolute_difference_in_changes_between_members_as_percent_of_their_mean_size": 34.6}}}]}